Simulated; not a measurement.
{"formula": "La6IrGa2", "space_group": "Amm2", "property": "orbital make-up of the electronic states", "method": {"name": "r²SCAN, with Löwdin's projections of the states", "program": "our DFT code", "known_error": "In our tests on 61 crystals, our DFT code and VASP agreed within 0.05 eV on a centre and 1 point on a share nine times in ten, but another choice of orbitals often changes a share by 10 to 60% of itself, and typically moves a centre by 0.1 eV, or by 0.3 for an early metal's d and 0.7 for a metal's p."}, "notes": ["Our DFT code projects the states on free atoms' orbitals, made orthogonal by Löwdin's method, and our own script averages over energy, so counts and shares are approximate.", "A shell's centre is the mean energy of the middle 80% of its filled states, over all its element's atoms, and its marks are the means around their 10% and 90% points. Its count includes its share of the bonds, so a formally empty shell has one too.", "Energies are from the Fermi level, and states are counted down to −12 eV, or −17 for La 5d, Ga 4s and Ga 4p. A shell may have gaps between its marks, so its centre is a mean and needn't be a level. Weight in a distant band can pull a mark far out, and the centre too.", "Densities of states are of both spins, and are converged to about 5%, except beside narrow peaks and in dips. Those at the Fermi level are averaged over about 0.1 eV, so beside a steep edge they take in its tail.", "The rest of the states lies in shells that aren't named, such as most elements' outer s, or in no orbital, as between the atoms. Most metals' empty p shells aren't projected on, so their neighbours' counts and shares take in part of that weight.", "The d shell of La is wide enough to take in part of the neighbours' states, so its weight in the filled states and at the Fermi level can be too high.", "The f shell of La is empty in the free atom, so its count is mixed in from other states, and its weight in the filled states and at the Fermi level depends much on the projection.", "These states are calculated without spin–orbit coupling, which would split Ir 5d."], "values": {"filled_shells": {"La 5d": {"electrons_per_atom": 2.2, "centre_eV": -1.44, "lower_mark_eV": -4.3, "upper_mark_eV": -0.2}, "La 4f": {"electrons_per_atom": 0.1, "centre_eV": -1.16, "lower_mark_eV": -3.3, "upper_mark_eV": -0.1}, "Ir 5d": {"electrons_per_atom": 7.9, "centre_eV": -2.62, "lower_mark_eV": -2.9, "upper_mark_eV": -1.9}, "Ga 4s": {"electrons_per_atom": 1.2, "centre_eV": -5.68, "lower_mark_eV": -6.0, "upper_mark_eV": -5.0}, "Ga 4p": {"electrons_per_atom": 2.2, "centre_eV": -1.09, "lower_mark_eV": -2.1, "upper_mark_eV": -0.3}}, "states_at_the_fermi_level_per_eV_per_atom": 0.75, "mean_states_per_eV_per_atom_in_ranges_from_the_fermi_level": {"−1.5 to 0 eV": 0.96, "−0.3 to 0 eV": 1.11, "0 to 0.3 eV": 0.68, "0 to 1.5 eV": 1.17}, "shares_at_the_fermi_level_percent": {"La 5d": 65, "Ga 4p": 12, "La 4f": 7, "Ir 5d": 4, "the rest": 11}, "states_at_the_fermi_level_per_eV_per_atom_of_its_element": {"La 5d": 0.74, "La 4f": 0.084, "Ir 5d": 0.27, "Ga 4s": 0.012, "Ga 4p": 0.4}}, "structure": {"cell": {"a": 4.568, "b": 14.514, "c": 7.963}, "sites": [["La", "2a", 0, 0, 0], ["La", "2b", 0.5, 0, 0.3632], ["La", "4d", 0, 0.2103, 0.3857], ["La", "4e", 0.5, 0.1281, 0.7171], ["Ir", "2a", 0, 0, 0.6214], ["Ga", "4e", 0.5, 0.164, 0.0985]], "relaxed_in": "r²SCAN", "starting_structure": "a calculated one from the Alexandria database"}, "ground_state": {"method": "r²SCAN", "program": "our DFT code", "energy_above_hull_meV_per_atom": 29, "magnetic_order": "none"}, "notes_on_the_results": {"notes": ["Within 1.5 eV of the Fermi level the density of states, per eV and atom and averaged over about 0.1 eV, is highest (1.48) at +1.15 eV. Within 1.5 eV of the Fermi level it is lowest (0.46) at −1.25 eV."]}, "run_times": {"this_property": ["Our DFT code, r²SCAN single point with density of states (9 atoms, 200 k-points, 1,500-point k-mesh for the density of states): 65 s on 16 vCPUs (AMD EPYC)."]}}